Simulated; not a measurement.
{"formula": "MnNb3S6", "space_group": "P6_322", "property": "Raman spectrum", "method": {"name": "harmonic modes at Γ, from force constants by displacements in r²SCAN", "program": "The DFT code, with our own scripts for the modes and their symmetries", "known_error": "In our tests on 8 metals, half of 23 measured Raman lines were met within 2.1%, but three were 13 to 15% off."}, "notes": ["Only a few kinds of bond are examined in naming a mode's motion, so it may also stretch others.", "The lines' areas aren't calculated.", "Scattering by magnons is left out.", "The k-points can move a metal's low modes far: in our tests a denser mesh raised one by half in one metal, and made a large imaginary one real in another.", "The remaining notes are on the crystal's structure and ground state.", "Without a U, r²SCAN can turn an insulating sulfide or selenide with moments into a metal, as r²SCAN did GaV₄S₈ in our tests, though most such metals had no gap in HSE06 either.", "r²SCAN can give a metal moments that are too large, or that the real one lacks, and can choose the wrong order."], "caution": "Some of these results are doubtful; see the notes after them.", "structure": {"cell": {"a": 5.822, "c": 12.567}, "sites": [["Mn", "2c", "1/3", "2/3", 0.25], ["Nb", "2a", 0, 0, 0], ["Nb", "4f", "1/3", "2/3", 0.5014], ["S", "12i", 0.0015, 0.3325, 0.6239]], "relaxed_in": "r²SCAN", "starting_structure": "a calculated one from the Materials Project"}, "values": {"lines_allowed_by_symmetry": 23, "strongest_line_cm-1": null, "strongest_line_percent_of_area": null, "strongest_line_efficiency_1e-9_per_cm_per_sr": null, "total_efficiency_1e-9_per_cm_per_sr": null, "lines": [{"frequency_cm-1": 54, "symmetry": "E2", "kinetic_energy_and_motion": "Nb 62%, S 38%"}, {"frequency_cm-1": 120, "symmetry": "E2", "kinetic_energy_and_motion": "Mn 89%"}, {"frequency_cm-1": 136, "symmetry": "E1", "kinetic_energy_and_motion": "Mn 82%"}, {"frequency_cm-1": 171, "symmetry": "E2", "kinetic_energy_and_motion": "Nb 75%, S 24%"}, {"frequency_cm-1": 172, "symmetry": "E1", "kinetic_energy_and_motion": "Nb 75%, S 22%"}, {"frequency_cm-1": 178, "symmetry": "A1", "kinetic_energy_and_motion": "Nb 74%, S 26%"}, {"frequency_cm-1": 192, "symmetry": "E1", "kinetic_energy_and_motion": "Nb 76%, S 21%"}, {"frequency_cm-1": 194, "symmetry": "E2", "kinetic_energy_and_motion": "Nb 74%, S 21%"}, {"frequency_cm-1": 261, "symmetry": "E1", "kinetic_energy_and_motion": "S 98%"}, {"frequency_cm-1": 262, "symmetry": "E2", "kinetic_energy_and_motion": "S 94%"}, {"frequency_cm-1": 278, "symmetry": "E2", "kinetic_energy_and_motion": "S 95%; stretches Nb–S"}, {"frequency_cm-1": 279, "symmetry": "E1", "kinetic_energy_and_motion": "S 96%; stretches Nb–S"}, {"frequency_cm-1": 318, "symmetry": "A1", "kinetic_energy_and_motion": "S 99%"}, {"frequency_cm-1": 322, "symmetry": "E2", "kinetic_energy_and_motion": "S 94%"}, {"frequency_cm-1": 325, "symmetry": "E1", "kinetic_energy_and_motion": "S 92%; stretches Nb–S"}, {"frequency_cm-1": 328, "symmetry": "A1", "kinetic_energy_and_motion": "S 78%, Nb 22%; stretches Nb–S"}, {"frequency_cm-1": 334, "symmetry": "E2", "kinetic_energy_and_motion": "S 78%, Nb 22%; stretches Nb–S"}, {"frequency_cm-1": 337, "symmetry": "E1", "kinetic_energy_and_motion": "S 81%, Nb 19%; stretches Nb–S"}, {"frequency_cm-1": 350, "symmetry": "E1", "kinetic_energy_and_motion": "S 65%, Nb 35%; stretches Nb–S"}, {"frequency_cm-1": 353, "symmetry": "E2", "kinetic_energy_and_motion": "S 65%, Nb 35%; stretches Nb–S"}, {"frequency_cm-1": 364, "symmetry": "E1", "kinetic_energy_and_motion": "S 83%, Nb 16%; stretches Nb–S"}, {"frequency_cm-1": 367, "symmetry": "E2", "kinetic_energy_and_motion": "S 85%; stretches Nb–S"}, {"frequency_cm-1": 384, "symmetry": "A1", "kinetic_energy_and_motion": "S 97%; stretches Nb–S"}], "optical_modes_by_where_symmetry_allows_them": {"Raman": "4A1 + 10E2", "infrared": "5A2", "Raman and infrared": "9E1", "neither Raman nor infrared": "5B1 + 5B2"}}, "ground_state": {"method": "r²SCAN", "program": "dft", "energy_above_hull_meV_per_atom": 0, "magnetic_order": "ferromagnetic"}, "notes_on_the_results": {"notes": ["In r²SCAN the crystal has no gap, so any laser would be in resonance.", "A separate calculation of its harmonic spectrum, by frozen waves, found no imaginary mode at its own wavevectors."]}, "run_times": {"this_property": ["r²SCAN finite-difference Γ-point phonons with their ground state (20 atoms, 324 k-points, spin-polarised): 22 min on 16 vCPUs (AMD EPYC)."]}}